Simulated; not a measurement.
{"fragment": "CH3C(CH2)CH2", "formula": "C4H7", "face": "ε-TaN(10-11)", "about": "Part of a network of reactions for the thermal atomic layer deposition of TaN on itself. The slab was cut from the crystal at rev-vdW-DF2's lattice (a = 5.210, c = 2.913 Å), and is 9.2 Å thick, with its lowest 58% of atoms held and N outermost. In rev-vdW-DF2 it had the lowest surface energy of 12 endings with the film's own formula, of 4 low-index faces that aren't polar, each in its smallest cell. In rev-vdW-DF2's tests of this slab with Cl, CO and an adatom, a finer k-mesh than the energies' moved an energy of adsorption by up to 0.02 eV (0.7%), a wider cell (where the site was the same) by 0.006 eV (0.3%), and more held layers by 0.03 eV (1.1%), where the percentages are of those energies' mean size. Vibrations are taken on a rigid slab, so by the reduced mass the stretch of a bond to one of its N, other than H's, can be a quarter or more too low. The film is taken to be this form of the crystal, though it may grow in another, or be amorphous.", "method": "Plane-wave PAW DFT. rev-vdW-DF2 made the structures and vibrations, from starts that learned potentials proposed, and r²SCAN+rVV10, optB88-vdW and RPBE are single points on those structures. optB88-vdW is close kin to rev-vdW-DF2, so their agreement shows little, and RPBE has no dispersion, so it binds large fragments too weakly. A star marks what is adsorbed. Each fragment is alone in its cell on a clean face, where a film that grows is crowded and rough. Energies are electronic, with no zero-point energy unless they say so. The slab is Ta48N48, with its lowest 56 atoms held, in a cell of 1.12 nm² by 25 Å, with a dipole correction. Its k-mesh is 2×2 shifted for structures and 3×3 shifted for energies, which are extrapolated from a Gaussian smearing of 0.2 eV. Each energy had a search for lower electronic states. rev-vdW-DF2's also tested for a magnet, and the other methods have spin only where it found one. Free molecules and solids were relaxed in rev-vdW-DF2 too, in cells and meshes of their own, and each method has one cutoff for them and the slab. Atoms count as bonded within 1.22 times the sum of their covalent radii plus 0.1 Å, and hollows of different stacking aren't told apart. Wavenumbers are with the slab held still, so by the reduced mass the stretch of a bond to one of its atoms is too low, by up to about half where that atom is much the lighter.", "search": "The learned potential PET-MAD relaxed 112 starts, which were made by docking it at random sites. It then tried 64 changes to the lowest. Another learned potential relaxed 144 more starts. DFT relaxed 5 of the proposed structures.", "known_errors": ["Against 9 binding energies of H, O and small molecules on Ru, Rh and Ir, derived from measurements, the mean absolute error was 0.33 eV (29% of the mean size) in rev-vdW-DF2, 0.49 (43%) in r²SCAN+rVV10, 0.33 (29%) in optB88-vdW and 0.29 (25%) in RPBE. In rev-vdW-DF2, all of them were too strong. RPBE's error is mostly that of NH₃ and two alkanes, which it binds too weakly or not at all. In rev-vdW-DF2, 7 differences between them of over 0.2 eV (0.61 on average) were 25% off, and 100% had the right sign. So rev-vdW-DF2 missed our pass mark (0.2 eV and 25%, with differences under 50% off and 85% right in sign). Trends between faces are barely tested. No measured case had a halogen, a precursor or a large ligand, or was on Mo or a compound.", "A random 75 early fragments were searched again, about three times as hard and from another seed. In rev-vdW-DF2 that found a state over 0.1 eV lower (3% of a mean formation energy) in 6 of them, by at most 0.8 eV. The larger ones among them had had about 50 to 65 starts on PET-MAD, where later ones have 112."], "formation_energy_eV": {"reaction": "4 CH4(g) → CH3C(CH2)CH2* + 4.5 H2(g)", "rev-vdW-DF2": 1.7, "r²SCAN+rVV10": 1.88, "optB88-vdW": 1.69, "RPBE": 3.39, "range": "1.70 eV, 79% of their mean size (0.19 eV without RPBE)", "signs": "agree"}, "in_rev-vdW-DF2": {"bonded": "C to 2 Ta (×2); C to 1 Ta (×2); H to 1 Ta", "bonds_to_the_slab_Å": {"C1–Ta(s)": [2.26, 2.44], "C4–Ta(s)": [2.31, 2.57], "C5–Ta(s)": [2.21], "C8–Ta(s)": [2.65], "H11–Ta(s)": [2.23]}, "own_bonds_Å": {"C1–C4": 1.51, "C4–C5": 1.49, "C4–C8": 1.52}, "bader_charge_e": -1.06, "bader_charges_e": {"C1": -0.53, "C4": -0.33, "C5": -0.31, "C8": -0.02}, "work_function_eV": {"clean": 4.28, "with_it": 4.0}, "d_band_centre_of_the_bonded_atoms_when_clean_eV": 0.94, "largest_move_of_a_slab_atom_Å": 0.26, "wavenumbers_cm-1": "136 155 233 254 327 344 402 437 484 525 573 587 755 896 920 962 986 1001 1056 1199 1223 1355 1362 1369 1387 1485 2624 2911 2914 2920 2970 3024 3031", "poses_and_their_eV_above_it_on_the_structures_mesh": [["C to 2 Ta (×2); C to 1 Ta (×2); H to 1 Ta", 0.0], ["C to 2 Ta; C to 1 Ta (×2)", 0.08], ["C to 2 Ta (×2); C to 1 Ta", 0.1], ["C to 1 Ta (×2); C to 2 Ta", 0.1], ["C to 3 Ta; C to 2 Ta; C to 1 Ta", 0.11]], "structure_Å": "C1 0.00 0.00 0.92; H2 0.70 0.59 1.54; H3 0.28 -1.06 1.04; C4 -1.47 0.19 1.21; C5 -2.25 -1.05 1.49; H6 -3.13 -0.90 2.13; H7 -1.65 -1.89 1.87; C8 -1.78 1.47 1.97; H9 -1.29 1.47 2.96; H10 -2.86 1.63 2.06; H11 -1.37 2.42 1.50; Ta(s) 0.59 -0.98 -1.23; Ta(s) -0.77 1.59 -0.48; Ta(s) -2.84 -0.95 -0.63"}, "run_times": ["a search for a fragment's poses with the learned potential PET-MAD (107 atoms): 478 s on 16 vCPUs (AMD EPYC).", "relaxations with a learned potential, and not DFT (107 atoms): 28 s on one shared H100.", "rev-vdW-DF2 relaxation of a slab, 6 runs (96 to 107 atoms): 72 to 290 s each on 16 vCPUs (AMD EPYC, Intel Xeon).", "rev-vdW-DF2 single point on a slab, with a search for lower electronic states, 4 runs (96 to 107 atoms): 51 to 1,113 s each on 16 vCPUs (Intel Xeon).", "r²SCAN+rVV10 single point on a slab, with a search for lower electronic states, 2 runs (96 to 107 atoms): 514 to 809 s each on 16 vCPUs (Intel Xeon).", "optB88-vdW single point on a slab, with a search for lower electronic states, 2 runs (96 to 107 atoms): 78 to 373 s each on 16 vCPUs (AMD EPYC, Intel Xeon).", "RPBE single point on a slab, with a search for lower electronic states, 2 runs (96 to 107 atoms): 153 s each on 16 vCPUs (Intel Xeon).", "rev-vdW-DF2 force constants of an adsorbate by finite differences in the DFT code, 2 runs (107 atoms): 713 to 763 s each on 16 vCPUs (AMD EPYC)."]}